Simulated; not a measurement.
{"formula": "RbRhNpSe3", "space_group": "P2_1/m", "property": "orbital make-up of the electronic states", "method": {"name": "r²SCAN+rVV10, with Löwdin's projections of the states", "program": "our DFT code", "known_error": "In our tests on 61 crystals, our DFT code and VASP agreed within 0.05 eV on a centre and 1 point on a share nine times in ten, but another choice of orbitals often changes a share by 10 to 60% of itself, and typically moves a centre by 0.1 eV, or by 0.3 for an early metal's d and 0.7 for a metal's p."}, "notes": ["Our DFT code projects the states on free atoms' orbitals, made orthogonal by Löwdin's method, and our own script averages over energy, so counts and shares are approximate.", "A shell's centre is the mean energy of the middle 80% of its filled states, over all its element's atoms, and its marks are the means around their 10% and 90% points. Its count includes its share of the bonds, so a formally empty shell has one too.", "Energies are from the Fermi level, and states are counted down to −12 eV, or −17 for Rb 4p, Np 6d and Se 4p. A shell may have gaps between its marks, so its centre is a mean and needn't be a level. Weight in a distant band can pull a mark far out, and the centre too.", "In reality the 5f states of Np are much changed by spin–orbit coupling and by correlation, which are left out, so their figures are only a rough guide.", "Densities of states are of both spins, and are converged to about 5%, except beside narrow peaks and in dips. Those at the Fermi level are averaged over about 0.1 eV, so beside a steep edge they take in its tail.", "The empty d shell of Rb isn't projected on, though those of Ca, Sr and Ba are. So the other atoms' figures take in part of that weight, and can read up to about a fifth higher than they would beside one of those three.", "The rest of the states lies in shells that aren't named, such as most elements' outer s, or in no orbital, as between the atoms. Most metals' empty p shells aren't projected on, so their neighbours' counts and shares take in part of that weight.", "The d shell of Np is wide enough to take in part of the neighbours' states, so its weight in the filled states and at the Fermi level can be too high.", "These states are calculated without spin–orbit coupling, which would split Rb 4p and Se 4p.", "The remaining notes are on the crystal's structure and ground state.", "A partly filled 5f shell has several states in r²SCAN, and a calculation can end in one that is up to 0.1 eV per atom above the lowest, with another gap and another ranking of the magnetic orders.", "The ground state's moments on neptunium are the spins alone, without the orbital moments that spin–orbit coupling brings. The real moments on neptunium, and their order, may be quite different, or they may vanish.", "r²SCAN puts the filled 5f levels of neptunium too high and the empty ones too low, which can close a gap.", "r²SCAN+rVV10 can give a metal moments that are too large, or that the real one lacks, and can choose the wrong order."], "structure": {"cell": {"a": 9.258, "b": 4.117, "c": 9.633, "beta": 108.52}, "sites": [["Rb", "2e", 0.1988, 0.25, 0.2391], ["Rh", "2e", 0.0803, 0.25, 0.5886], ["Np", "2e", 0.6773, 0.25, 0.1535], ["Se", "2e", 0.1171, 0.25, 0.8607], ["Se", "2e", 0.5419, 0.25, 0.8388], ["Se", "2e", 0.8043, 0.25, 0.4659]], "relaxed_in": "r²SCAN+rVV10", "starting_structure": "a calculated one from the Alexandria database"}, "values": {"filled_shells": {"Rb 4p": {"electrons_per_atom": 6.0, "centre_eV": -11.36, "lower_mark_eV": -11.6, "upper_mark_eV": -11.2}, "Rh 4d": {"electrons_per_atom": 8.2, "centre_eV": -2.6, "lower_mark_eV": -5.0, "upper_mark_eV": -0.7}, "Np 6d": {"electrons_per_atom": 2.2, "centre_eV": null, "lower_mark_eV": null, "upper_mark_eV": -1.2}, "Np 5f": {"electrons_per_atom": 4.1, "centre_eV": -0.76, "lower_mark_eV": -2.0, "upper_mark_eV": -0.3}, "Se 4p": {"electrons_per_atom": 4.5, "centre_eV": -3.08, "lower_mark_eV": -5.0, "upper_mark_eV": -1.2}}, "states_at_the_fermi_level_per_eV_per_atom": 0.32, "mean_states_per_eV_per_atom_in_ranges_from_the_fermi_level": {"−1.5 to 0 eV": 0.94, "−0.3 to 0 eV": 0.52, "0 to 0.3 eV": 0.23, "0 to 1.5 eV": 0.48}, "shares_at_the_fermi_level_percent": {"Np 5f": 33, "Rh 4d": 31, "Se 4p": 27, "Np 6d": 5, "the rest": 3}, "states_at_the_fermi_level_per_eV_per_atom_of_its_element": {"Rh 4d": 0.6, "Np 6d": 0.096, "Np 5f": 0.64, "Se 4p": 0.18}}, "ground_state": {"method": "r²SCAN+rVV10", "program": "our DFT code", "energy_above_hull_meV_per_atom": 103, "magnetic_order": "antiferromagnetic"}, "notes_on_the_results": {"notes": ["Part of Np 6d lies far down, among the s bands, which pull its lower mark down to −12.8 eV, and can pull its centre too, which comes out at −4.03 eV, so neither is given as a value.", "Within 1.5 eV of the Fermi level the density of states, per eV and atom and averaged over about 0.1 eV, is highest (1.77) at −0.65 eV. It stays above half of that from −0.83 to −0.33 eV. Within 1.5 eV of the Fermi level it is lowest (0.19) at +1.00 eV."]}, "run_times": {"this_property": ["Our DFT code, r²SCAN+rVV10 single point with density of states (24 atoms, 108 k-points, 448-point k-mesh for the density of states, spin-polarised): 7.8 min on 16 vCPUs (Intel Xeon)."]}}